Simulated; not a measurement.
{"step": "Rh(hfac)(CO)2* → Rh(CO)2* + hfac*", "covered_by": "Al*, 18 in the cell, or 11.4 a nm²", "abbreviations": {"hfac": "hexafluoroacetylacetonate, C5HO2F6"}, "face": "Rh(111)", "about": "Part of a network of reactions for the thermal atomic layer deposition of Rh on itself. The slab was cut from the crystal at rev-vdW-DF2's lattice (a = 3.811 Å), and is 6.6 Å thick, with its lowest 50% of atoms held. In rev-vdW-DF2's tests of this slab with Cl, CO and an adatom, a finer k-mesh than the energies' moved an energy of adsorption by up to 0.01 eV (0.6%), a wider cell (where the site was the same) by 0.04 eV (2.1%), and more held layers by 0.06 eV (3.0%), where the percentages are of those energies' mean size. The clean slab has no moment in rev-vdW-DF2, but r²SCAN+rVV10 has a magnetic state that is 3 meV an atom lower, which isn't used.", "method": "Plane-wave PAW DFT in our DFT code. rev-vdW-DF2 made the structures and vibrations, from starts that learned potentials proposed, and r²SCAN+rVV10, optB88-vdW and RPBE are single points on those structures. optB88-vdW is close kin to rev-vdW-DF2, so their agreement shows little. RPBE has no dispersion, so it binds large fragments too weakly, to the slab and to each other. A star marks what is adsorbed. Energies are electronic, with no zero-point energy unless they say so. PET-MAD ran with D3 dispersion. The slab is Rh100, with its lowest 50 atoms held, in a cell of 1.57 nm² by 27.5 Å, with a dipole correction. Its k-mesh is 2×2 shifted for structures and 3×3 for energies, which are extrapolated from a Gaussian smearing of 0.2 eV. Each energy had a search for lower electronic states. rev-vdW-DF2's also tested for a magnet, and the other methods have spin only where it found one. In a bond or a structure the slab's atoms are marked (s) and the layer's (l), and z is from the slab's highest atom under the layer alone. Atoms count as bonded within 1.22 times the sum of their covalent radii plus 0.1 Å, and hollows of different stacking aren't told apart. Wavenumbers are with the slab held still, so by the reduced mass the stretch of a bond to one of its atoms is too low, by up to about half where that atom is much the lighter. The layer is held still too, so the stretch of a heavy atom's bond to one of its light atoms can be several times too low. The layer serves as the surface. Its atoms stay near their places in the lowest arrangement found in which all touch the slab, and none of the slab's moves by over about 1.8 Å. Each energy is taken against that layer alone. Whatever the equation names is added to the whole layer. Whether such a layer would form, or last at a process's temperature, isn't tested here. Each reactant and product is at its lowest found, in a cell of its own with the whole layer.", "the_layer_alone_in_rev-vdW-DF2": {"copies_by_their_bonds": {"Al to 3 Rh": 18}, "contacts_of_bonding_length_between_copies": {"Al–Al": 33}}, "search": "The learned potential PET-MAD began 32 scans, and refined the lowest. DFT tried 2 of its lowest paths, and a lower one may exist. Moves between sites are taken to be faster than the step.", "known_errors": ["Against 15 barriers of small molecules on Ru, Rh, Ir and NiAl, derived from measurements (three are those of functionals that match molecular beams, one of them RPBE), the mean absolute error was 0.41 eV (46% of the mean size) in rev-vdW-DF2, 0.50 (55%) in r²SCAN+rVV10, 0.35 (39%) in optB88-vdW and 0.16 (18%) in RPBE. On average rev-vdW-DF2 put the 7 from the gas 0.56 eV (77%) too low, the 5 splittings on the surface 0.29 eV (31%) too low and the 3 recombinations 0.28 eV (22%) too high. In rev-vdW-DF2, 29 differences between them of over 0.2 eV (0.87 on average) were 58% off, and 86% had the right sign. So rev-vdW-DF2 missed our pass mark (0.2 eV and 25%, with differences under 50% off and 85% right in sign). RPBE met it. Trends between faces are barely tested. No measured case had a halogen, a precursor or a large ligand, or was on Mo or a silicide.", "In all 26 whole reactions that were checked against tabulated enthalpies (of metal halides, carbonyls and RuO₄), all four methods put the way from the gaseous precursor to the film too far uphill, by a mean 1.6 to 1.9 eV a molecule (47% to 57% of the mean size). Their spread doesn't show this error, and how it's shared among the steps is unknown.", "That check is of clean faces. Among spectators only two values were checked, water's binding among O on Ru and CO's barrier to burning among O on Rh (with 0.44 of a layer, against the measured 0.5), and the mean absolute error was 0.18 eV (20% of the mean size) in rev-vdW-DF2, 0.33 (37%) in r²SCAN+rVV10, 0.18 (21%) in optB88-vdW and 0.27 (30%) in RPBE. These are too few for a pass.", "A lower arrangement may exist. A fragment that is no step's reactant has seldom had such a start.", "Of 161 random states and tops on covered faces, a search twice as long from another seed found one lower by over 0.1 eV for 29 (18%), by 1.12 eV at most, and only a higher one for 25. It found one for 1 of the 2 that had none.", "In 14 random cases with no spin in the narrower cells, VASP's r²SCAN+rVV10 gave the saddles' heights over their two ends within 0.008 eV of this program's on average (1.0% of their mean size), and 0.04 eV at worst."], "outcome": "The top is a saddle that was converged on DFT's forces, with a negative curvature along its mode. DFT relaxations from its two sides gave the structures before and after it. Those could stop at 0.05 eV/Å, so either may be a shelf and no true minimum.", "top_above_the_reactants_eV": {"covered": {"rev-vdW-DF2": 0.54, "r²SCAN+rVV10": 0.52, "optB88-vdW": 0.56, "RPBE": 0.4, "range": "0.16 eV, 32% of their mean size (0.04 eV without RPBE)"}, "clean": {"rev-vdW-DF2": 0.87, "r²SCAN+rVV10": 0.89, "optB88-vdW": 0.9, "RPBE": 0.88}}, "top_above_the_free_molecule_eV": {"covered": {"rev-vdW-DF2": -4.83, "r²SCAN+rVV10": -5.55, "optB88-vdW": -5.04, "RPBE": -2.87, "range": "2.68 eV, 59% of their mean size (0.72 eV without RPBE)", "signs": "agree"}, "clean": {"rev-vdW-DF2": -2.52, "r²SCAN+rVV10": -3.37, "optB88-vdW": -2.52, "RPBE": 0.47}}, "rise_of_the_top_from_the_clean_face_eV": {"rev-vdW-DF2": -2.32, "r²SCAN+rVV10": -2.18, "optB88-vdW": -2.52, "RPBE": -3.34, "range": "1.16 eV, 45% of their mean size (0.34 eV without RPBE)", "signs": "agree"}, "rates": {"about": "By transition-state theory, at kT/h over the highest in free energy of the top and the two sides, with no tunnelling, diffusion or count of equivalent paths. Where two fragments meet, a constant is per site, and is to be multiplied by both coverages. The adsorbate's atoms vibrate harmonically on a rigid slab, with imaginary modes and those under 50 cm⁻¹ raised to that, which understates the entropy of what is loosely bound. They leave out the layer's own vibrations and the entropy of its arrangements. The products apart have no energy here, so no rise to them is counted.", "°C": [200, 300, 400], "forward": {"rev-vdW-DF2_zero_point_change_to_the_top_eV": -0.03, "rev-vdW-DF2_prefactor_over_the_top_at_300_°C_per_s": "7.1e+12", "log10_rate_constant_per_s": {"rev-vdW-DF2": [7.4, 8.4, 9.1], "r²SCAN+rVV10": [7.7, 8.6, 9.3], "optB88-vdW": [7.2, 8.2, 8.9], "RPBE": [8.9, 9.6, 10.2], "range": [1.7, 1.4, 1.3], "range_without_RPBE": [0.5, 0.4, 0.4]}}, "from_the_gas": {"about": "Of an ideal gas that is trapped at every collision, and then either leaves or takes this step, on 15 sites a nm².", "collisions_per_site_and_s_at_10_Pa": [4200.0, 3800.0, 3500.0], "log10_chance_per_collision": {"rev-vdW-DF2": [0.0, 0.0, 0.0], "r²SCAN+rVV10": [0.0, 0.0, 0.0], "optB88-vdW": [0.0, 0.0, 0.0], "RPBE": [0.0, 0.0, 0.0], "range": [0.0, 0.0, 0.0], "range_without_RPBE": [0.0, 0.0, 0.0]}}}, "in_rev-vdW-DF2": {"apart": {"Rh(hfac)(CO)2*": "Rh to 3 Al; O to 2 Al (×2)"}, "along_the_path": {"before": {"eV_against_the_top_on_the_structures_mesh": -0.34, "parting_Rh1–C10_Å": 2.33, "bonded": "Rh to 4 Al; O to 2 Al (×2)"}, "top": {"eV_against_the_top_on_the_structures_mesh": 0.0, "parting_Rh1–C10_Å": 3.15, "bonded": "Rh to 4 Al and 1 Rh; O to 2 Al (×2)"}, "after": {"eV_against_the_top_on_the_structures_mesh": -0.12, "parting_Rh1–C10_Å": 3.86, "bonded": "Rh to 4 Al and 1 Rh; O to 2 Al (×2)"}}, "at_the_top": {"bonds_to_the_slab_Å": {"Rh1–Al(l)": [2.55, 2.56, 2.56, 2.78], "Rh1–Rh(s)": [3.13], "O6–Al(l)": [1.88, 1.9], "O11–Al(l)": [1.89, 1.9]}, "own_bonds_Å": {"Rh1–C2": 1.9, "C2–O3": 1.16, "Rh1–C4": 1.91, "C4–O5": 1.16, "O6–C7": 1.4, "C7–C8": 1.36, "C8–C10": 1.41, "C10–O11": 1.42, "C10–C12": 1.49, "C12–F13": 1.38, "C12–F14": 1.37, "C12–F15": 1.35, "C7–C16": 1.48, "C16–F17": 1.36, "C16–F18": 1.4, "C16–F19": 1.34}, "bader_charge_e": -3.85, "bader_charges_e": {"Rh1": -0.99, "C2": 0.87, "O3": -1.11, "C4": 0.87, "O5": -1.1, "O6": -1.45, "C7": 0.44, "C8": 0.03, "C10": 0.39, "O11": -1.45, "C12": 1.68, "F13": -0.66, "F14": -0.61, "F15": -0.63, "C16": 1.67, "F17": -0.62, "F18": -0.65, "F19": -0.62}, "work_function_eV": {"the_layer_alone": 4.57, "with_it": 4.89}, "wavenumbers_cm-1": "47i 30 38 45 52 57 62 73 81 87 90 98 104 116 120 149 180 219 242 284 299 309 341 352 390 406 421 435 444 450 472 489 500 514 567 570 589 605 629 701 756 843 853 924 955 990 1002 1080 1097 1193 1217 1272 1351 1583 1957 1977 3107", "structure_Å": "Rh1 0.00 0.00 3.25; C2 1.13 -0.98 4.43; O3 1.76 -1.46 5.27; C4 -0.80 1.25 4.45; O5 -1.19 1.92 5.31; O6 -0.75 -4.84 3.07; C7 -0.49 -4.48 4.40; C8 -0.97 -3.34 4.97; H9 -0.71 -3.17 6.02; C10 -1.77 -2.35 4.36; O11 -2.37 -2.63 3.10; C12 -2.70 -1.60 5.25; F13 -3.28 -0.53 4.61; F14 -3.76 -2.36 5.68; F15 -2.08 -1.13 6.35; C16 0.26 -5.52 5.13; F17 -0.50 -6.62 5.43; F18 1.28 -6.03 4.31; F19 0.82 -5.09 6.26; Rh(s) -0.79 -0.21 0.23; Al(l) 1.77 1.25 1.88; Al(l) 1.35 -1.62 1.80; Al(l) -2.19 -1.13 1.97; Al(l) -0.99 1.89 1.86; Al(l) 0.46 -5.57 1.84; Al(l) -1.99 -4.03 1.87"}}, "notes": ["Rh(hfac)(CO)2* is bound differently on the clean face (Rh to 3 Rh; C to 1 Rh (×5); O to 1 Rh), so the two faces' values are of unlike states."], "doubts": ["Some of these results are doubtful; see the notes after them."], "notes_on_the_results": {"doubts": ["Rh(hfac)(CO)2* moves an atom of the slab or the layer by 1.16 Å, so it doesn't simply lie on the face as that was cut.", "On PET-MAD 19 of 112 starts of Rh(hfac)(CO)2* broke up, so it may split as it lands. Its state is only the lowest that stayed whole.", "The top moves distant atoms of the slab or the layer by up to 1.24 Å, so its energy may include a change of the face itself."]}, "run_times": ["a search for a fragment's layers with the learned potential PET-MAD (131 atoms): 1,475 s on 16 vCPUs (Intel Xeon).", "anneals by molecular dynamics, and relaxations with a learned potential, and not DFT (118 atoms): 59 s on one shared H100.", "relaxations with a learned potential, and not DFT (118 atoms): 1 s on one shared H100.", "rev-vdW-DF2 relaxation of a slab in our DFT code, 5 runs (118 atoms): 87 to 145 s each on 16 vCPUs (AMD EPYC, Intel Xeon).", "rev-vdW-DF2 single point on a slab in our DFT code, with a search for lower electronic states, 3 runs (118 atoms): 148 to 2,865 s each on 16 vCPUs (Intel Xeon).", "a search for a fragment's poses with the learned potential PET-MAD (137 atoms): 2,267 s on 16 vCPUs (AMD EPYC).", "a search for a step's saddles with the learned potential PET-MAD (137 atoms): 1,346 s on 16 vCPUs (Intel Xeon).", "rev-vdW-DF2 search for a saddle and its ends in our DFT code, with the learned potential PET-MAD choosing the steps (137 atoms): 3,653 s on 16 vCPUs (Intel Xeon).", "r²SCAN+rVV10 single point on a slab in our DFT code, with a search for lower electronic states, 2 runs (118 to 137 atoms): 507 to 591 s each on 16 vCPUs (AMD EPYC, Intel Xeon).", "optB88-vdW single point on a slab in our DFT code, with a search for lower electronic states, 2 runs (118 to 137 atoms): 115 to 190 s each on 16 vCPUs (AMD EPYC).", "RPBE single point on a slab in our DFT code, with a search for lower electronic states, 2 runs (118 to 137 atoms): 132 to 134 s each on 16 vCPUs (AMD EPYC, Intel Xeon).", "a run of our DFT code that needed more memory (137 atoms): 602 s on 16 vCPUs (Intel Xeon).", "rev-vdW-DF2 single point on a slab in our DFT code, with a search for lower electronic states (137 atoms): 509 s on 32 vCPUs (AMD EPYC).", "rev-vdW-DF2 force constants of an adsorbate by finite differences in our DFT code, 4 runs (137 atoms): 1,543 to 2,583 s each on 16 vCPUs (AMD EPYC, Intel Xeon)."]}